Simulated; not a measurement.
{"film": "amorphous Si₃N₄", "gas": "N₂", "method": "Plane-wave PAW DFT in VASP 6.6.1, at Γ, in fixed periodic cells with one neutral molecule or atom of the gas. The learned potential PET-MAD-S 1.6, with D3, proposed the sites and paths, and chose the optimiser's steps. Any structure here was then relaxed on r²SCAN+rVV10's own forces, with a cutoff of 400 eV and VASP's standard PAW datasets for most non-metals. Those settings also gave the vibrations, and leave multiple bonds such as N₂'s about 1% too long. Energies are single points at those structures, with more accurate datasets and a cutoff of 600 eV, in r²SCAN+rVV10, rev-vdW-DF2, PBE0-D3(BJ) and r²SCAN. The last lacks long-range dispersion, and any of them may prefer another site or path than the first's. Spin is assumed to be absent. Energies have no zero-point or thermal term, unless they say so.", "cells": "The film is modelled by 6 periodic cells, with no surface, which were chosen from 32 for a low energy, a wide gap and few dangling bonds. First learned NEP potentials quenched them from the melt at a median of about 20 K/ps and a chosen density, with springs against gas molecules, and the learned PET-MAD-S 1.6 annealed those. r²SCAN, in an earlier build of our DFT code, then aged each by keeping whichever of over 100 local disturbances lowered it, and r²SCAN+rVV10 relaxed it to zero stress. This case tried 5 of them, with their atoms relaxed again in VASP.", "check_against_measurements": "This case has no verdict of its own. r²SCAN+rVV10's medians, with zero-point energy, were compared with measurements by marks that were set beforehand. Plain, melt-quenched amorphous SiO₂ passes, against silica glass. For He, Ne, H₂, O₂, Ar and N₂ the barriers to diffusion are off by 0.11 eV (14%) on average, and the permeabilities, at 200 to 1,000 °C, by a factor of 5. With Kr too, the permeabilities' activation energies are off by 0.16 eV (19%). Ar's barriers are too high, and O₂'s and N₂'s too low. SiO₂ of ordinary density that was built by bond switching is too open: its permeabilities are about 30 times too high, and their activation energies just miss their mark of 25%. A looser set of four barriers to diffusion, whose real films may differ from these cells, is off by 44%, and misses its mark of 35%. He's in amorphous ZrSiO₄ is within 1%, and water's is too low by under 10% in SiO₂ and by about a quarter in porous SiCOH, but H₂'s in hydrogenated carbon is six times too high. Against membranes that probably have pores or defects, with no mark, the activation energies of He and H₂ in SiC:H are six to eight times too high, and in the most methylated SiCOH, He's is about 20% too high and CO₂'s a third of the measured one. So a deposited film may pass a gas far more easily than these cells do.", "known_errors": "These are of the barrier to permeation in r²SCAN+rVV10, with percentages of the values' mean size. A case's cells scatter by 0.42 eV (37%) on average, as a standard deviation, so a median of five is itself rough. In cells of 22 films, nearly all of light elements, eight k-points or single points in a second code (our DFT code) each moved it by under 0.01 eV (under 1%) on average. Relaxing at the final settings moved it by 0.02 eV (1%), mostly through one cell that fell by a fifth. In the learned potential, eight copies of the cell with one molecule lowered it by 0.04 eV (3%) on average, and by up to 0.12 eV, in the 20 that converged. A harder search from another seed gave the same value, to 0.03 eV, in 24 of 28 cells, a lower one in two, a higher one in one, and no path in one. ", "film_alone": {"atoms_in_a_cell": {"N": 64, "Si": 48}, "density_g_per_cm3": 3.08, "median_gap_at_Γ_eV": {"r²SCAN+rVV10": 3.24, "rev-vdW-DF2": 2.81, "PBE0-D3(BJ)": 4.89, "r²SCAN": 3.26}}, "definitions": "A cell's path is the lowest that was found on which the gas can go on without end, in any one direction, through the periodic film. A window is a narrow place between two voids, and a top is a maximum of the energy along a path. The barrier to permeation is the highest top's energy minus the free gas's, and is negative where the whole path lies below that. The barrier to diffusion is that top's energy minus the cell's lowest site's, for a gas that has come to equilibrium among the sites. The gas has to stay whole, with no new covalent bond, though it may bind to a metal's ion, and H₂O, NH₃, HF and H₂ to any cation. Nothing here includes pinholes, cracks, grain boundaries, pores wider than a cell or transport after a reaction, any of which can carry far more in a real film.", "cells_with_a_value": 0, "doubts": ["Some of these results are doubtful; see the notes after them."], "notes_on_the_results": {"doubts": ["The gas broke up or bonded to the film in 216 of the learned potential's 728 relaxations to a site. Those runs are left out. Many starts force it into tight places, so that share isn't a likelihood. Such a reaction could hold it more tightly, or carry it through in another form. A path also has to go round any hop in which it reacts, which can make the barrier far higher.", "There is no value in cells 1, 2, 3, 4 and 5. The learned potential found no endless path on which the gas that it was shown stays whole, so DFT had none to try."]}, "run_times": ["r²SCAN+rVV10 relaxation and vibrations of the free gas, in VASP (2 atoms): 443 s on 16 vCPUs (Intel Xeon).", "single points in r²SCAN+rVV10, then rev-vdW-DF2, then r²SCAN, then PBE0-D3(BJ), in VASP, 11 runs (2 to 114 atoms): 156 to 1,426 s each on 16 vCPUs (AMD EPYC, Intel Xeon).", "r²SCAN+rVV10 relaxation of the film alone, in VASP, 6 runs (112 atoms): 123 to 242 s each on 16 vCPUs (AMD EPYC, Intel Xeon).", "the search for sites and paths with the learned potential PET-MAD-S 1.6, 5 runs (114 atoms): 1,309 to 1,655 s each on 16 vCPUs (AMD EPYC).", "r²SCAN+rVV10 relaxation of the gas at a site, in VASP, 10 runs (114 atoms): 156 to 297 s each on 16 vCPUs (AMD EPYC, Intel Xeon).", "single points in r²SCAN+rVV10, in VASP, 5 runs (112 atoms): 142 to 249 s each on 16 vCPUs (AMD EPYC).", "r²SCAN+rVV10 vibrations of the gas in the held film, in VASP, 5 runs (114 atoms): 500 to 834 s each on 16 vCPUs (AMD EPYC)."]}